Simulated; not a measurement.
{"formula": "Ca2LaTaN4", "space_group": "Pmn2_1", "property": "phonon spectrum", "method": {"name": "harmonic phonons by finite displacements in r²SCAN", "program": "The DFT code for the forces and phonopy 4.13 for the interpolation, with our own scripts for the force constants and sums", "known_error": "In our tests of r²SCAN on insulators without moments, the highest optical frequency at Γ, without any longitudinal shift, was typically 1.3% from the measured one (91 crystals) and the entropy at 298 K 1.2% (62), with nine in ten within about 6 and 4%, but one soft polar mode was 30% too low."}, "notes": ["The force constants are from frozen waves at 8 distinct wavevectors, on a superlattice that is at least 10 Å across.", "The LO–TO splitting is from Born charges and ε∞ found by perturbation theory with r²SCAN.", "The optical frequencies at Γ are without the shift of the longitudinal modes.", "The sums over the modes are given whether or not the crystal survives to each temperature, and leave out anharmonicity and thermal expansion.", "An instability between the calculated wavevectors could be missed, as could a weak one to a uniform strain.", "The Debye temperature is that of a Debye spectrum with the same mean frequency, and can lie far from the usual one, which rests on the sound waves.", "Wavevectors q are in the reciprocal axes of the conventional cell.", "The values leave out spin–orbit coupling.", "The remaining notes are on the crystal's structure and ground state.", "The gap in r²SCAN is typically 20 to 30% too narrow, by our tests."], "caution": "Some of these results are doubtful; see the notes after them.", "values": {"has_imaginary_modes": false, "highest_frequency_cm-1": 814, "optical_frequencies_at_gamma_cm-1": [64, 100, 106, 126, 132, 137, 141, 149, 154, 171, 193, 194, 207, 212, 228, 234, 237, 243, 258, 270, 286, 288, 294, 303, 316, 338, 343, 356, 385, 394, 403, 406, 442, 488, 496, 503, 512, 587, 591, 627, 628, 638, 669, 795, 798], "highest_longitudinal_frequency_at_gamma_cm-1": 799, "frequencies_at_zone_boundary_cm-1": {"q = (0, 1/2, 0)": [29, 35, 65, 73, 91, 98, 101, 106, 139, 149, 164, 170, 174, 175, 202, 208, 211, 219, 228, 234, 237, 245, 269, 288, 288, 294, 311, 318, 328, 328, 364, 372, 407, 418, 422, 453, 485, 497, 505, 537, 585, 607, 626, 643, 647, 719, 795, 802], "q = (1/2, 0, 0)": [51, 51, 68, 68, 106, 106, 126, 126, 137, 137, 156, 156, 189, 189, 213, 213, 223, 223, 225, 225, 254, 254, 264, 264, 289, 289, 317, 317, 360, 360, 374, 374, 405, 405, 420, 420, 491, 491, 507, 507, 599, 599, 636, 636, 709, 709, 797, 797], "q = (1/2, 1/2, 0)": [60, 60, 84, 84, 93, 93, 118, 118, 137, 137, 168, 168, 186, 186, 199, 199, 224, 224, 236, 236, 238, 238, 258, 258, 287, 287, 331, 331, 351, 351, 362, 362, 401, 401, 455, 455, 479, 479, 500, 500, 597, 597, 641, 641, 698, 698, 798, 798], "q = (0, 0, 1/2)": [72, 72, 80, 80, 91, 91, 105, 105, 109, 109, 154, 154, 166, 166, 173, 173, 195, 195, 233, 233, 265, 265, 282, 282, 315, 315, 326, 326, 358, 358, 401, 401, 402, 402, 430, 430, 508, 508, 518, 518, 603, 603, 608, 608, 682, 682, 812, 812], "q = (1/2, 0, 1/2)": [74, 74, 84, 84, 96, 96, 101, 101, 115, 115, 142, 142, 168, 168, 189, 189, 223, 223, 229, 229, 258, 258, 268, 268, 309, 309, 346, 346, 361, 361, 386, 386, 400, 400, 430, 430, 504, 504, 520, 520, 599, 599, 623, 623, 685, 685, 812, 812], "q = (0, 1/2, 1/2)": [78, 78, 78, 78, 98, 98, 109, 109, 119, 119, 145, 145, 149, 149, 176, 176, 184, 184, 245, 245, 254, 254, 281, 281, 324, 324, 331, 331, 335, 335, 373, 373, 416, 416, 438, 438, 508, 508, 518, 518, 603, 603, 638, 638, 667, 667, 814, 814], "q = (1/2, 1/2, 1/2)": [79, 79, 85, 85, 103, 103, 108, 108, 124, 124, 141, 141, 161, 161, 167, 167, 225, 225, 230, 230, 254, 254, 268, 268, 322, 322, 340, 340, 350, 350, 366, 366, 405, 405, 448, 448, 495, 495, 505, 505, 629, 629, 645, 645, 657, 657, 814, 814]}, "dispersion_cm-1": {"(ζ, 0, 0)": {"ζ = 0": [0, 0, 0, 64, 100, 106, 126, 132, 140, 141, 149, 154, 171, 194, 194, 207, 224, 228, 237, 243, 243, 258, 270, 286, 288, 294, 303, 320, 338, 343, 357, 385, 403, 406, 409, 442, 488, 503, 505, 512, 591, 627, 628, 638, 669, 731, 795, 798], "ζ = 1/4*": [22, 35, 56, 85, 88, 99, 125, 129, 141, 145, 153, 161, 167, 200, 201, 203, 223, 225, 232, 243, 247, 254, 263, 277, 285, 297, 306, 325, 343, 350, 366, 382, 404, 405, 412, 436, 486, 501, 504, 511, 593, 612, 629, 642, 683, 726, 795, 798], "ζ = 1/2": [51, 51, 68, 68, 106, 106, 126, 126, 137, 137, 156, 156, 189, 189, 213, 213, 223, 223, 225, 225, 254, 254, 264, 264, 289, 289, 317, 317, 360, 360, 374, 374, 405, 405, 420, 420, 491, 491, 507, 507, 599, 599, 636, 636, 709, 709, 797, 797]}, "(0, ζ, 0)": {"ζ = 0": [0, 0, 0, 64, 100, 106, 126, 132, 137, 141, 149, 154, 177, 193, 194, 207, 212, 232, 234, 242, 243, 258, 270, 286, 290, 294, 303, 316, 338, 343, 356, 385, 394, 403, 406, 482, 496, 503, 506, 512, 587, 591, 627, 628, 659, 732, 795, 798], "ζ = 1/4*": [23, 39, 53, 59, 90, 106, 113, 115, 138, 147, 156, 159, 174, 186, 204, 206, 213, 225, 233, 237, 237, 254, 269, 287, 289, 294, 307, 317, 330, 342, 351, 381, 400, 410, 415, 473, 486, 496, 504, 529, 586, 600, 627, 631, 655, 725, 795, 800], "ζ = 1/2": [29, 35, 65, 73, 91, 98, 101, 106, 139, 149, 164, 170, 174, 175, 202, 208, 211, 219, 228, 234, 237, 245, 269, 288, 288, 294, 311, 318, 328, 328, 364, 372, 407, 418, 422, 453, 485, 497, 505, 537, 585, 607, 626, 643, 647, 719, 795, 802]}, "(0, 0, ζ)": {"ζ = 0": [0, 0, 0, 64, 100, 106, 126, 133, 137, 141, 154, 168, 171, 193, 194, 212, 219, 228, 234, 237, 243, 258, 274, 286, 288, 294, 312, 316, 338, 356, 385, 390, 394, 403, 425, 442, 488, 496, 503, 514, 587, 591, 628, 638, 669, 720, 798, 799], "ζ = 1/4*": [48, 48, 66, 73, 89, 104, 108, 112, 121, 136, 151, 155, 171, 177, 189, 198, 202, 211, 227, 243, 252, 264, 280, 280, 303, 309, 318, 321, 346, 360, 394, 395, 398, 403, 428, 435, 500, 502, 506, 518, 590, 593, 620, 629, 668, 706, 806, 806], "ζ = 1/2": [72, 72, 80, 80, 91, 91, 105, 105, 109, 109, 154, 154, 166, 166, 173, 173, 195, 195, 233, 233, 265, 265, 282, 282, 315, 315, 326, 326, 358, 358, 401, 401, 402, 402, 430, 430, 508, 508, 518, 518, 603, 603, 608, 608, 682, 682, 812, 812]}}, "density_of_states": {"bin_width_cm-1": 50, "percent_of_modes": [2, 10, 11, 11, 10, 9, 9, 6, 8, 3, 6, 2, 6, 3, 1, 1, 3]}, "mean_frequency_cm-1": 329, "mean_frequency_by_element_cm-1": {"Ca": 228, "La": 130, "Ta": 180, "N": 466}, "debye_temperature_of_the_mean_frequency_K": 630, "widest_gap_cm-1": 63, "branch_groups": [{"branches": 40, "range_cm-1": [0, 537], "kinetic_energy_percent": {"N": 41, "Ca": 30, "La": 15, "Ta": 14}}, {"branches": 6, "range_cm-1": [585, 732], "kinetic_energy_percent": {"N": 92}}, {"branches": 2, "range_cm-1": [795, 814], "kinetic_energy_percent": {"N": 99}}], "zero_point_energy_meV_per_atom": 61.1, "vibrational_free_energy_meV_per_atom": {"50 K": 61, "100 K": 59, "200 K": 48, "298 K": 29, "600 K": -66, "1000 K": -249}, "vibrational_entropy_J_per_K_mol_atoms": {"50 K": 1.9, "100 K": 6.2, "200 K": 14.9, "298 K": 22.1, "600 K": 37.4, "1000 K": 49.6}, "isochoric_heat_capacity_J_per_K_mol_atoms": {"50 K": 3.8, "100 K": 9.1, "200 K": 16.1, "298 K": 19.7, "600 K": 23.3, "1000 K": 24.3}, "isochoric_specific_heat_at_298_K_J_per_g_K": 0.346, "mean_on_site_force_constant_N_per_m": {"Ca": 140, "La": 185, "Ta": 596, "N": 206}, "rms_displacement_along_one_axis_at_298_K_Å": null, "rms_displacement_along_one_axis_at_0_K_Å": {"Ca": 0.047, "La": 0.035, "Ta": 0.029, "N": 0.058}, "rms_displacement_by_axis_at_298_K_Å": null}, "structure": {"cell": {"a": 7.709, "b": 6.746, "c": 5.414}, "sites": [["Ca", "4b", 0.2468, 0.1661, 0], ["La", "2a", 0, 0.3498, 0.4983], ["Ta", "2a", 0, 0.6813, 0.0288], ["N", "2a", 0, 0.3929, 0.9641], ["N", "2a", 0, 0.6822, 0.3834], ["N", "4b", 0.2187, 0.8173, 0.9446]], "relaxed_in": "r²SCAN", "starting_structure": "a calculated one from the Alexandria database"}, "ground_state": {"method": "r²SCAN", "program": "dft", "energy_above_hull_meV_per_atom": 0, "magnetic_order": "none"}, "notes_on_the_results": {"notes": ["The zone's boundary is listed only where a wave doubles the cell. The softest mode there has 57% of its kinetic energy on La, 21% on Ca and 15% on N, and moves the atoms mostly along a.", "In the interpolation, a few waves near zero frequency give 21% of the atoms' mass-weighted mean square displacement when warm. So the displacements at 298 K are unsettled and may be far off, and those at 0 K and the sums at 50 to 200 K are less sure than the rest.", "The dispersion's lines are in the reciprocal axes of the conventional cell, and run from Γ up to the wave that doubles the primitive cell. A point with * is interpolated, which is least sure for the lowest branches, and can make a real mode imaginary. At ζ = 0 the longitudinal modes have their shift for that direction. Here the interpolation may well make the lowest modes too soft."]}, "run_times": {"this_property": ["r²SCAN single point, 29 runs (16 atoms, 64 k-points): 27 to 32 s each on 4 vCPUs (AMD EPYC), summing to 14 min.", "r²SCAN single point, 90 runs (32 atoms, 32 k-points): 11 to 24 s each on 16 vCPUs (AMD EPYC), summing to 28 min.", "r²SCAN DFPT permittivity and Born charges with their ground state (16 atoms, 48 k-points, further k-points of its own for the field's response): 27 s on 16 vCPUs (AMD EPYC).", "phonopy, phonon spectrum and thermal properties from given force constants (16 atoms): 3 s on 4 vCPUs (AMD EPYC).", "phonopy, phonon density of states from given force constants (16 atoms): 2 s on 4 vCPUs (AMD EPYC).", "phonopy, phonon dispersion from given force constants (16 atoms): 1 s on 4 vCPUs (AMD EPYC).", "Together these used 8.5 vCPU-hours."]}}